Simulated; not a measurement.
{"formula": "Na2Ni(CN)4·3H2O", "space_group": "P-1", "property": "orbital make-up of the electronic states", "method": {"name": "r²SCAN+rVV10, with Löwdin's projections of the states", "program": "our DFT code", "known_error": "In our tests on 61 crystals, our DFT code and VASP agreed within 0.05 eV on a centre and 1 point on a share nine times in ten, but another choice of orbitals often changes a share by 10 to 60% of itself, and typically moves a centre by 0.1 eV, or by 0.3 for an early metal's d and 0.7 for a metal's p."}, "notes": ["Our DFT code projects the states on free atoms' orbitals, made orthogonal by Löwdin's method, and our own script averages over energy, so counts and shares are approximate.", "A shell's centre is the mean energy of the middle 80% of its filled states, over all its element's atoms, and its marks are the means around their 10% and 90% points. Its count includes its share of the bonds, so a formally empty shell has one too.", "What a shell has below the lowest energy that is counted, as in the 2s bands of N, O and F, is left out, so its count can be short.", "Energies are from the valence-band top, and states are counted down to −12 eV. A shell may have gaps between its marks, so its centre is a mean and needn't be a level. Weight in a distant band can pull a mark far out, and the centre too.", "The shares of the highest filled and the lowest empty state are means over any states that are degenerate with them. Those within 0.3 eV can differ, since a flatter band nearby can outweigh that state.", "The rest of the states lies in shells that aren't named, such as most elements' outer s, or in no orbital, as between the atoms. Most metals' empty p shells aren't projected on, so their neighbours' counts and shares take in part of that weight.", "The remaining notes are on the crystal's structure and ground state.", "The gap in r²SCAN+rVV10 is typically 20 to 30% too narrow, by our tests."], "caution": "The crystal's structure or ground state is in some doubt; see the notes after the results.", "structure": {"cell": {"a": 7.03, "b": 8.769, "c": 15.044, "alpha": 89.44, "beta": 87.59, "gamma": 83.23}, "sites": [["Na", "1a", 0, 0, 0], ["Na", "1g", 0, 0.5, 0.5], ["Na", "2i", 0.2362, 0.0691, 0.1942], ["Na", "2i", 0.3171, 0.4227, 0.311], ["Na", "2i", 0.4544, 0.2571, 0.7564], ["Ni", "2i", 0.2464, 0.511, 0.9877], ["Ni", "2i", 0.2483, 0.9902, 0.5165], ["C", "2i", 0.1929, 0.465, 0.8734], ["C", "2i", 0.2137, 0.316, 0.0241], ["C", "2i", 0.2202, 0.7932, 0.5502], ["C", "2i", 0.2384, 0.0437, 0.634], ["C", "2i", 0.2744, 0.1876, 0.4824], ["C", "2i", 0.2631, 0.9343, 0.3996], ["C", "2i", 0.2781, 0.7093, 0.9565], ["C", "2i", 0.3009, 0.5531, 0.1018], ["O", "2i", 0.033, 0.8896, 0.1438], ["O", "2i", 0.0544, 0.6108, 0.3564], ["O", "2i", 0.0567, 0.2796, 0.2648], ["O", "2i", 0.4619, 0.4194, 0.6312], ["O", "2i", 0.4992, 0.2111, 0.2393], ["O", "2i", 0.4961, 0.9077, 0.1196], ["N", "2i", 0.16, 0.4358, 0.8006], ["N", "2i", 0.1923, 0.1936, 0.0499], ["N", "2i", 0.2005, 0.6686, 0.5732], ["N", "2i", 0.2369, 0.0717, 0.7095], ["N", "2i", 0.2869, 0.3132, 0.4594], ["N", "2i", 0.2993, 0.8364, 0.9394], ["N", "2i", 0.2767, 0.8968, 0.3253], ["N", "2i", 0.3331, 0.582, 0.1746], ["H", "2i", 0.0165, 0.6435, 0.7709], ["H", "2i", 0.0222, 0.7244, 0.6809], ["H", "2i", 0.0334, 0.3928, 0.6918], ["H", "2i", 0.0735, 0.1024, 0.812], ["H", "2i", 0.095, 0.7859, 0.1508], ["H", "2i", 0.1025, 0.7095, 0.3495], ["H", "2i", 0.3567, 0.497, 0.6161], ["H", "2i", 0.4168, 0.0197, 0.9012], ["H", "2i", 0.4145, 0.8671, 0.7322], ["H", "2i", 0.4356, 0.7729, 0.8175], ["H", "2i", 0.4554, 0.8652, 0.0654], ["H", "2i", 0.5074, 0.6337, 0.4244]], "relaxed_in": "r²SCAN+rVV10", "starting_structure": "a measured one from the Crystallography Open Database"}, "values": {"filled_shells": {"Ni 3d": {"electrons_per_atom": 8.6, "centre_eV": -1.69, "lower_mark_eV": -5.4, "upper_mark_eV": -0.5}, "C 2p": {"electrons_per_atom": 2.5, "centre_eV": -4.0, "lower_mark_eV": -7.1, "upper_mark_eV": -2.5}, "O 2p": {"electrons_per_atom": 5.0, "centre_eV": -4.52, "lower_mark_eV": -8.1, "upper_mark_eV": -2.2}, "N 2p": {"electrons_per_atom": 3.7, "centre_eV": -3.4, "lower_mark_eV": -5.5, "upper_mark_eV": -1.9}, "H 1s": {"electrons_per_atom": 0.4, "centre_eV": -7.63, "lower_mark_eV": -8.2, "upper_mark_eV": -4.9}}, "shares_within_0.3_eV_of_the_valence_band_top_percent": {"Ni 3d": 87, "C 2p": 3, "N 2p": 2, "the rest": 9}, "shares_within_0.3_eV_of_the_conduction_band_bottom_percent": {"N 2p": 41, "C 2p": 37, "Ni 3d": 1, "H 1s": 1, "O 2p": 1, "the rest": 20}, "shares_of_the_highest_filled_state_percent": {"Ni 3d": 88, "C 2p": 3, "N 2p": 1, "the rest": 8}, "shares_of_the_lowest_empty_state_percent": {"N 2p": 41, "C 2p": 38, "H 1s": 1, "O 2p": 1, "the rest": 20}}, "ground_state": {"method": "r²SCAN+rVV10", "program": "our DFT code", "energy_above_hull_meV_per_atom": 172, "magnetic_order": "none"}, "notes_on_the_results": {"notes": ["The remaining notes are on the crystal's structure and ground state.", "Its volume ends 7% smaller than in the measured structure from which it began."]}, "run_times": {"this_property": ["Our DFT code, r²SCAN+rVV10 single point with density of states (80 atoms, 36 k-points, 224-point k-mesh for the density of states): 7.6 min on 16 vCPUs (AMD EPYC)."]}}